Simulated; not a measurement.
{"formula": "Y3Pd2Al4", "space_group": "C2/m", "property": "orbital make-up of the electronic states", "method": {"name": "r²SCAN, with Löwdin's projections of the states", "program": "our DFT code", "known_error": "In our tests on 61 crystals, our DFT code and VASP agreed within 0.05 eV on a centre and 1 point on a share nine times in ten, but another choice of orbitals often changes a share by 10 to 60% of itself, and typically moves a centre by 0.1 eV, or by 0.3 for an early metal's d and 0.7 for a metal's p."}, "notes": ["Our DFT code projects the states on free atoms' orbitals, made orthogonal by Löwdin's method, and our own script averages over energy, so counts and shares are approximate.", "A shell's centre is the mean energy of the middle 80% of its filled states, over all its element's atoms, and its marks are the means around their 10% and 90% points. Its count includes its share of the bonds, so a formally empty shell has one too.", "Energies are from the Fermi level, and states are counted down to −12 eV, or −17 for Y 4d and Al 3p. A shell may have gaps between its marks, so its centre is a mean and needn't be a level. Weight in a distant band can pull a mark far out, and the centre too.", "Densities of states are of both spins, and are converged to about 5%, except beside narrow peaks and in dips. Those at the Fermi level are averaged over about 0.1 eV, so beside a steep edge they take in its tail.", "The rest of the states lies in shells that aren't named, such as most elements' outer s, or in no orbital, as between the atoms. Most metals' empty p shells aren't projected on, so their neighbours' counts and shares take in part of that weight.", "The d shell of Y is wide enough to take in part of the neighbours' states, so its weight in the filled states and at the Fermi level can be too high."], "values": {"filled_shells": {"Y 4d": {"electrons_per_atom": 2.0, "centre_eV": -2.21, "lower_mark_eV": -5.3, "upper_mark_eV": -0.3}, "Pd 4d": {"electrons_per_atom": 9.3, "centre_eV": -3.34, "lower_mark_eV": -4.2, "upper_mark_eV": -2.3}, "Al 3p": {"electrons_per_atom": 2.3, "centre_eV": -2.31, "lower_mark_eV": -5.4, "upper_mark_eV": -0.5}}, "states_at_the_fermi_level_per_eV_per_atom": 0.36, "mean_states_per_eV_per_atom_in_ranges_from_the_fermi_level": {"−1.5 to 0 eV": 0.6, "−0.3 to 0 eV": 0.46, "0 to 0.3 eV": 0.36, "0 to 1.5 eV": 0.47}, "shares_at_the_fermi_level_percent": {"Y 4d": 47, "Al 3p": 36, "Pd 4d": 7, "the rest": 10}, "states_at_the_fermi_level_per_eV_per_atom_of_its_element": {"Y 4d": 0.51, "Pd 4d": 0.12, "Al 3p": 0.3}}, "structure": {"cell": {"a": 10.717, "b": 4.442, "c": 8.558, "beta": 113.56}, "sites": [["Y", "2a", 0, 0, 0], ["Y", "4i", 0.3188, 0, 0.3574], ["Pd", "4i", 0.4069, 0, 0.7362], ["Al", "4i", 0.0189, 0, 0.3563], ["Al", "4i", 0.2622, 0, 0.9193]], "relaxed_in": "r²SCAN", "starting_structure": "a calculated one from the Alexandria database"}, "ground_state": {"method": "r²SCAN", "program": "our DFT code", "energy_above_hull_meV_per_atom": 65, "magnetic_order": "none"}, "notes_on_the_results": {"notes": ["Within 1.5 eV of the Fermi level the density of states, per eV and atom and averaged over about 0.1 eV, is highest (0.75) at −0.65 eV. It stays above half of that from −1.98 to −0.03 eV, which reaches beyond those 1.5 eV. Within 1.5 eV of the Fermi level it is lowest (0.36) at +0.20 eV."]}, "run_times": {"this_property": ["Our DFT code, r²SCAN single point with density of states (9 atoms, 9×9×9 k-mesh, 17×17×17 k-mesh for the density of states): 64 s on 16 vCPUs (AMD EPYC)."]}}